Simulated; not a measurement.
{"formula": "PdSe2", "space_group": "Pbca", "property": "the band gap in LAK, TASK, mTASK or HLE17, semilocal stand-ins for a hybrid", "method": {"name": "a meta-GGA made for gaps, starting from the crystal as relaxed in r²SCAN+rVV10", "program": "VASP 6.6.1", "settings": {"functional": "HLE17"}, "run_in": "HLE17", "in_general": "Each meta-GGA is self-consistent on the ground state's structure and magnetic order, without spin–orbit coupling. In our tests against measured gaps, mean errors for s–p semiconductors and wide-gap insulators were: TASK +0.1 and −0.5 eV, mTASK +0.4 and +0.5, LAK −0.2 and −2.4, HLE17 −0.3 and −1.7, and r²SCAN −0.6 and −2.5. All were low for oxides with empty d shells, and TASK averaged −0.7 in oxides and fluorides. VASP gives the levels, and our own scripts find the band edges. Any check in GPAW calls Libxc through a wrapper of our own for LAK and HLE17, and makes some of its PAW files afresh.", "caveats": ["HLE17's authors scaled its exchange and correlation empirically, partly to match semiconductors' measured band gaps, and this crystal may have been among those used."]}, "structure": {"cell": {"a": 5.772, "b": 5.898, "c": 7.707}, "sites": [["Pd", "4a", 0, 0, 0], ["Se", "8c", 0.1116, 0.1186, 0.4063]], "relaxed_in": "r²SCAN+rVV10", "starting_structure": "a measured one from the Crystallography Open Database"}, "values": {"band_gap_in_HLE17_in_eV": 0, "excess_of_the_least_direct_gap_over_the_band_gap_in_HLE17_in_eV": null}, "notes_on_the_results": {"notes": ["Band gap in HLE17, by VASP, on the structure that r²SCAN+rVV10 gave: none, or under 0.05 eV, as the valence and conduction bands touch or nearly do. The valence bands' top is at Γ, and the conduction bands' bottom at a point near k = (0.37, 0.44, 0). It was run without spin, as the ground state has no moments, so a gap that needs moments, as a Mott insulator's does, would be missed. Here k is in the reciprocal axes of the conventional cell.", "Band gap in r²SCAN+rVV10 itself, by our DFT code in the ground state: none, or under 0.05 eV, as the valence and conduction bands touch or nearly do. The valence bands' top is at Γ, and the conduction bands' bottom at a point near k = (0.36, 0.44, 0)."]}, "run_times": {"this_calculation": ["VASP, HLE17 ground state and band-edge search (12 atoms, 96 k-points): 18 min on 16 vCPUs (Intel Xeon)."]}}